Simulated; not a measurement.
{"formula": "NiSb2O6", "space_group": "P4_2/mnm", "property": "lattice thermal conductivity", "of": {"temperature_K": 600}, "method": {"name": "the phonons' Boltzmann equation with three-phonon, four-phonon and isotope scattering but none by spins, and wave-like tunnelling between branches, on forces from r²SCAN+U", "program": "The DFT code, phono3py 4.13 and FourPhonon 1.3, with our own scripts for the force constants", "known_error": "In our test of r²SCAN near 300 K on 44 crystals that are bonded in three dimensions, it lay typically 13% above single crystals' measured values and 50% above polycrystals', and one in ten was off by a factor of 2. None of those was a metal or a magnet, or held hydrogen."}, "notes": ["The crystal is taken as perfectly ordered, and any mixing of its elements on one kind of site, as in a solid solution, would usually lower the conductivity, and greatly if their masses differ widely.", "The conductivity is a mean over directions, for the perfect lattice as it is at 0 K, whether or not that survives to this temperature.", "The force constants were fitted to the forces in 34 randomly displaced supercells, with Born charges found by perturbation theory with PBEsol+U, on the crystal as relaxed in that, with a U of 6.2 eV on Ni.", "The strongest bonds set the cubic forces' share, which says little of a loosely held atom.", "The carriers' medians are weighted by the heat that each mode carries, and that of the free path needn't be the product of the other two. These medians follow whichever modes still carry the heat, so more scattering can raise them.", "Branches are counted from the lowest at each wavevector.", "The phonons' mesh has 405 wavevectors, and a listed mode's share of the heat is that of all its equivalent wavevectors together. The modes nearest Γ also stand for the longer waves that the mesh misses, so their shares, and those of the lowest frequencies, depend on the mesh.", "Tunnelling between branches is in the conductivity, and is left out of the shares of the heat and of the medians.", "The grains' walls are taken to scatter every phonon. The values by axis within one grain have the bulk crystal's tunnelling.", "An element's sites are numbered in the order in which the structure lists them.", "The heat capacity and the diffusivity too are the vibrations' alone.", "Wavevectors q are in the reciprocal axes of the conventional cell.", "The values leave out spin–orbit coupling.", "The remaining notes are on the crystal's structure and ground state.", "In our tests on oxides of divalent Mn or Ni, the gap in r²SCAN with a U was mostly too narrow, by up to 1.8 eV.", "r²SCAN+U can choose the wrong magnetic order, or give one to a crystal that really has none."], "structure": {"cell": {"a": 4.661, "c": 9.256}, "sites": [["Ni", "2a", 0, 0, 0], ["Sb", "4e", 0, 0, 0.3323], ["O", "4f", 0.3097, 0.3097, 0], ["O", "8j", 0.302, 0.302, 0.3284]], "relaxed_in": "r²SCAN+U (U = 2.4 eV on Ni)", "starting_structure": "a calculated one from the Materials Project"}, "values": {"conductivity_W_per_m_K": 13, "conductivity_by_axis_W_per_m_K": {"a": 12, "b": 12, "c": 15}, "isotopically_pure_conductivity_W_per_m_K": 13, "conductivity_in_100_nm_grains_W_per_m_K": 8.7, "conductivity_by_axis_within_one_100_nm_grain_W_per_m_K": {"a": 8.4, "b": 8.4, "c": 9.3}, "frequency_below_which_heat_is_carried_in_100_nm_grains_cm-1": {"50%": 113, "90%": 256}, "percent_of_heat_by_the_lowest_three_branches_in_100_nm_grains": 57, "lattice_thermal_diffusivity_mm2_per_s": 3.9, "isochoric_heat_capacity_MJ_per_m3_K": 3.38, "heat_carriers": {"median_free_path_nm": 41, "median_speed_km_per_s": 3.8, "median_lifetime_ps": 9.7, "percent_of_heat_capacity_that_carries_half_the_heat": 1.1}, "frequency_below_which_heat_is_carried_cm-1": {"50%": 94, "90%": 216}, "percent_of_heat_by_frequency_cm-1": {"0 to 50": 18, "50 to 100": 36, "100 to 150": 27, "150 to 200": 7, "200 to 250": 4, "250 to 300": 3, "over 300": 4}, "percent_of_heat_by_branch": {"1": 29, "2": 19, "3": 20, "4": 7, "5": 7, "6": 1, "7 to 54": 17}, "modes_that_carry_the_most_heat": [{"branch": 3, "at": "q = (1/9, 0, 1/5)", "equivalent_wavevectors": 8, "frequency_cm-1": 77, "speed_km_per_s": 7.2, "lifetime_ps": 17, "percent_of_heat": 4.4}, {"branch": 3, "at": "q = (0, 0, 1/5)", "equivalent_wavevectors": 2, "frequency_cm-1": 58, "speed_km_per_s": 8.0, "lifetime_ps": 42, "percent_of_heat": 3.6}, {"branch": 3, "at": "q = (1/9, 0, 0)", "equivalent_wavevectors": 4, "frequency_cm-1": 50, "speed_km_per_s": 6.2, "lifetime_ps": 29, "percent_of_heat": 3.4}, {"branch": 1, "at": "q = (1/9, 0, 1/5)", "equivalent_wavevectors": 8, "frequency_cm-1": 41, "speed_km_per_s": 3.8, "lifetime_ps": 41, "percent_of_heat": 3.0}, {"branch": 1, "at": "q = (1/9, 0, 0)", "equivalent_wavevectors": 4, "frequency_cm-1": 31, "speed_km_per_s": 3.9, "lifetime_ps": 62, "percent_of_heat": 2.9}, {"branch": 5, "at": "q = (1/9, 0, 2/5)", "equivalent_wavevectors": 8, "frequency_cm-1": 124, "speed_km_per_s": 7.1, "lifetime_ps": 11, "percent_of_heat": 2.1}, {"branch": 2, "at": "q = (1/9, 0, 1/5)", "equivalent_wavevectors": 8, "frequency_cm-1": 51, "speed_km_per_s": 4.8, "lifetime_ps": 17, "percent_of_heat": 1.9}, {"branch": 1, "at": "q = (1/9, 1/9, 1/5)", "equivalent_wavevectors": 8, "frequency_cm-1": 41, "speed_km_per_s": 3.3, "lifetime_ps": 38, "percent_of_heat": 1.9}], "heat_capacity_weighted_anharmonic_linewidth_percent_of_frequency": 1.9, "cubic_forces_at_classical_thermal_displacements_percent_of_harmonic": 18, "four_phonon_percent_of_heat_carrying_phonons_scattering": 6, "tunnelling_percent_of_conductivity": 4}, "ground_state": {"method": "r²SCAN+U", "program": "dft", "energy_above_hull_meV_per_atom": 0, "magnetic_order": "antiferromagnetic"}, "notes_on_the_results": {"notes": ["The forces are those of the antiferromagnetic state that was calculated, at 0 K. Its spins then have less symmetry than the crystal, so the fit averages the force constants over their domains, and misses the harmonic forces by 0.7%. Heat that the spins carry is left out, and so is their scattering of phonons. That scattering would lower the lattice's part, above all where the spins are disordered. In our test at 300 K, MnF₂, MnO and MnTe, and NiO and Fe₂O₃ with a U, came out at 0.7 to 1.4 times their measured conductivities, but Cr₂O₃ at 3.4 times.", "The conductivity would be 7% higher without four-phonon scattering, and 1% higher in the relaxation-time approximation.", "Our own correction for the longest sound waves, which phono3py's mesh samples poorly, gives 12% of the conductivity.", "Tunnelling isn't calculated again for the mean values without four-phonon scattering, with one isotope of each element and in grains, but is held at 0.53 W/(m K).", "By the fitted force constants, the lowest optical mode at Γ is 111 cm⁻¹, moving the atoms mostly perpendicular to c, with 88% of its kinetic energy on Sb and 12% on O (10% on O2); and the lowest mode of the waves that double the cell, at Z, is 67 cm⁻¹, moving the atoms mostly perpendicular to c, with 66% of its kinetic energy on Sb, 21% on O (15% on O2) and 13% on Ni.", "A separate calculation of its harmonic spectrum, by frozen waves, found no imaginary mode at its own wavevectors."]}, "run_times": {"this_property": ["Drawing of randomly displaced supercells: 3 s on 4 vCPUs (AMD EPYC).", "r²SCAN+U single point, 38 runs (spin-polarised): from 59 s (108 atoms, 2×2×2 k-mesh) to 4.8 min (180 atoms, 9 k-points) on 16 vCPUs (AMD EPYC), summing to 74 min.", "PBEsol+U single point (36 atoms, 24 k-points, spin-polarised): 25 s on 4 vCPUs (AMD EPYC).", "PBEsol+U single point (36 atoms, 90 k-points, spin-polarised): 25 s on 16 vCPUs (AMD EPYC).", "PBEsol+U relaxation (36 atoms, 24 k-points, spin-polarised, 6 steps): 23 s on 16 vCPUs (AMD EPYC).", "PBEsol+U single point with band energies, 2 runs (36 atoms, 90 k-points, spin-polarised): 29 s (bands at 4 k-points) and 70 s (bands at 52 k-points) on 16 vCPUs (AMD EPYC).", "PBEsol+U DFPT permittivity and Born charges with their ground state (36 atoms, 72 k-points, 360-point k-mesh for the field's response in a reduced basis, spin-polarised): 9.8 min on 32 vCPUs (AMD EPYC).", "phono3py and FourPhonon, phonon Boltzmann transport with three-phonon scattering and randomly sampled four-phonon processes, after a fit of force constants to given forces (18 atoms, 405 three-phonon q-points): 2.6 min on 16 vCPUs (AMD EPYC).", "Together these used 26 vCPU-hours."]}}